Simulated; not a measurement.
{"formula": "Pd3Se4", "space_group": "R-3m", "property": "band gap", "method": {"name": "HSE06, without phonons or spin–orbit coupling", "program": "dft", "known_error": "In our tests HSE06 closed several narrow gaps, of up to 0.3 eV, and an optical one of 0.75 eV. A zero can also be false where the real crystal has a lower symmetry."}, "notes": ["The calculation keeps the crystal's symmetry, so it could miss a gap that needs orbitals or charges to order, or atoms to pair."], "caution": "The crystal's structure or ground state is in some doubt; see the notes after the results.", "structure": {"cell": {"a": 3.749, "c": 33.604}, "sites": [["Pd", "3a", 0, 0, 0], ["Pd", "6c", 0, 0, 0.1437], ["Se", "6c", 0, 0, 0.295], ["Se", "6c", 0, 0, 0.4432]], "relaxed_in": "r²SCAN+rVV10", "starting_structure": "a guess, made by putting other elements into a known structure and scaling its cell"}, "values": {"band_gap_eV": 0.0}, "ground_state": {"method": "r²SCAN+rVV10", "program": "dft", "energy_above_hull_meV_per_atom": 67, "band_gap_eV": 0.0, "magnetic_order": "none"}, "notes_on_the_results": {"notes": ["The remaining notes are on the crystal's structure and ground state.", "Another structure of this formula, one built by analogy with a form of Ni₃Se₄, in space group C2/m, lies 36 meV per atom below the crystal."]}, "run_times": {"this_property": ["HSE06 single point with band energies (7 atoms, 98 k-points, bands at 5 k-points): 70 s on 16 vCPUs (AMD EPYC).", "HSE06 single point (7 atoms, 98 k-points): 24 s on 16 vCPUs (AMD EPYC).", "Together these used 25 vCPU-minutes."]}}